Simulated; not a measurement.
{"formula": "LiCuO", "space_group": "I4/mmm", "property": "point defect", "of": {"defect": "Li vacancy"}, "method": {"name": "r²SCAN supercell at one k-point, searched from several starting structures in PBEsol, corrected for its size, and set against HSE06's band edges", "program": "VASP 6.6.1, with our DFT code for the band edges and the permittivity, and pydefect 0.10.1 for the correction"}, "notes": ["Charges from +1 to −1 were calculated, in a supercell of 96 atoms whose images lie 11.4 Å apart. There, at one mean-value k-point, away from Γ, VASP relaxed seven defect structures with PBEsol, and then, with r²SCAN, the best at each charge that the defect held. A relaxation stops, often at its first step in the second functional, once it is predicted to gain under 4 meV more in the first or 8 meV in the second, and that gain is counted. One that runs out of steps may have up to 50 meV left. The size correction (after Kumagai and Oba) uses a static permittivity of 6.4 to 8.6 by axis.", "The remaining notes are on the crystal's structure and ground state.", "r²SCAN puts Cu's and Ag's filled d levels too high, so such a compound's gap is typically 0.8 to 1.5 eV too narrow, and can close."], "caution": "Some of these results are doubtful; see the notes after them.", "values": {"host_band_gap_eV": 2.29, "stable_charges": [0, -1], "transition_levels": [{"charges": "0/-1", "above_valence_band_eV": 0.21, "below_conduction_band_eV": 2.08, "kind": "probably a shallow acceptor"}], "formation_energy_with_fermi_level_at_valence_band_top_eV": {"0": 1.41, "-1": 1.61}, "formation_energy_with_fermi_level_in_mid_gap_eV": 0.47, "growth_for_these_energies": {"favours_the_defect": "most", "chemical_potentials_from_elements_at_0_K_eV": {"Li": -2.29}, "in_equilibrium_with": ["solid LiCu₂O₂ from the Materials Project"]}, "opposite_growth": {"chemical_potentials_from_elements_at_0_K_eV": {"Li": -2.04}, "in_equilibrium_with": ["elemental Cu", "solid Li₂O from the Materials Project"], "adds_to_formation_energy_eV": 0.25}, "unpaired_electrons": {"0": 1, "-1": 0}}, "structure": {"cell": {"a": 8.394, "c": 3.824}, "sites": [["Li", "8i", 0.3518, 0, 0], ["Cu", "8h", 0.3412, 0.3412, 0], ["O", "8j", 0.1904, 0.5, 0]], "relaxed_in": "r²SCAN", "starting_structure": "a measured one from the Crystallography Open Database"}, "ground_state": {"method": "r²SCAN", "program": "our DFT code", "energy_above_hull_meV_per_atom": 0, "magnetic_order": "none"}, "notes_on_the_results": {"notes": ["Aligned by the mean electrostatic potential, HSE06's valence-band top lies 0.66 eV below r²SCAN's, and its conduction-band bottom 0.11 eV above r²SCAN's, whose gap is 1.52 eV with the supercell's settings. Unless it is said below, a deep level stays put while those edges move, so its depth changes by that edge's shift.", "At a charge of 0 the hole has a wide orbital made of the band's own states, so that hole's energy is counted from the valence-band top, and moves with it from r²SCAN to HSE06.", "At a charge of −1, its 4 nearest O (at first 1.94 to 2.03 Å away) move about 0.1 Å outwards. At a charge of 0, with one unpaired electron, its 4 nearest O (at first 1.94 to 2.03 Å away) move about 0.1 Å outwards.", "The following capture's numbers are only for information, and aren't settled, since a carrier has a wide orbital, which so small a cell confines. At a charge of 0 the defect can capture an electron from the conduction-band bottom, which frees 2.08 eV. The atoms then move, by 0.7 amu^½ Å in mass-weighted distance, and give 0.10 eV to phonons, so the emission peaks at 1.99 eV. Of that relaxation, 0.08 eV is the correction for the cell's size, mostly for the ions' polarisation beyond it. The motion and its forces are only those within the cell. They relax too little within the cell for the phonons' energy to be told from noise, but by a classical estimate the band is 0.17 eV wide at half its height at 300 K. As it came, that energy is 45 meV, for a Huang–Rhys factor of 2.2, which is only for information. The two states' parabolas cross 9.9 eV up, which is the classical barrier to capture without light. Any error in HSE06's gap passes into these energies.", "O₂ is taken as no richer than at 1000 K and 1 bar, and all else is at 0 K. With the Fermi level less than 0.68 eV below the conduction-band bottom its energy is below zero, so it would form until it had pushed the Fermi level back.", "The level (0/−1) is probably shallow, since nearly all of its depth is the correction for the cell's size."], "on_the_method": {"known_error": "This sort of defect wasn't checked systematically, but donors' levels deeper than 0.1 eV were 0.4 eV from measured ones on average, and anion vacancies' 0.6 eV; formation energies were 0.5 eV off for Schottky and Frenkel pairs, nearly all in halides, and a like calculation of neutral oxygen vacancies was 0.8 eV off."}}, "run_times": {"this_property": ["Our DFT code, r²SCAN single point (12 atoms, 81 k-points): 9 s on 4 vCPUs (AMD EPYC).", "Our DFT code, HSE06 single point with band energies (12 atoms, 192 k-points, bands at 2 k-points): 51 s on 16 vCPUs (AMD EPYC).", "Our DFT code, r²SCAN single point with band energies (12 atoms, 192 k-points, bands at 4 k-points): 8 s on 4 vCPUs (AMD EPYC).", "Our DFT code, r²SCAN DFPT Γ-point phonons, permittivity and Born charges with their ground state (12 atoms, 160 k-points, further k-points of its own for the field's response): 24 s on 16 vCPUs (AMD EPYC).", "pydefect, finite-size charge corrections, 9 runs: 3 to 4 s each on 4 vCPUs (AMD EPYC), summing to 28 s.", "Its runs, timed or not, include those on the perfect crystal, and any on an element, but not those behind its hull of competing phases."]}}